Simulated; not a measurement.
{"material": "amorphous Hf₃₇Ta₃₀Si₂₇Nb₆ oxide", "family": "amorphous high-κ oxides", "design": {"base": "Hf", "second": "Si", "second_percent": 27, "third": "Nb", "third_percent": 6, "fourth": "Ta", "fourth_percent": 30, "nitrogen": 0}, "nominal_atomic_percent": {"Hf": 11.64, "Nb": 1.89, "O": 68.55, "Si": 8.49, "Ta": 9.43}, "method": "One cell of this glass, which learned potentials quenched from the melt and DFT then relaxed. One cell's values scatter about the glass's. Springs kept the hot anions from pairing. So fast a quench leaves more disorder than a real glass has, and the composition may really crystallise or unmix. VASP then calculated the cells in r²SCAN+rVV10 at one k-point, without spin. A cell counts as relaxed if no force is over 0.15 eV/Å. A learned potential proposes how the ions follow a strain or a field, and directions in which it slides are pinned. That can leave one cell's modulus a fifth too high. The moduli are Voigt's averages, an upper bound. Neighbours are counted within 1.32 times the cation's usual distance to its three nearest anions, and their means are over the cations. The mean bond length averages each kind of bond's median. The formation energy is from the elements' crystals and molecules, whose runs had their own cutoff and k-meshes, with no correction. The electrons' responses are plain r²SCAN's. The spectrum is of independent electrons on a finer mesh, with the empty bands raised by HSE06's shift. Tauc's line is fitted where α is 30,000 to 200,000 per cm, and no gap is given where it ends well below the cells' lowest transitions. The index is at 633 nm, from ε∞ in a finite field, with that spectrum's dispersion.", "check_against_measurements": {"summary": "Against measurements on dense films and bulk glasses of oxides and oxynitrides, this method's mean error, and its root-mean-square error in a change, were: density 1% low and 5% (45 cases); Young's modulus 18% low and 21% (29 cases); index 1% high and 3% (34 cases); dielectric constant κ 3% low and 37% (76 cases); Tauc gap 13% low and 23% (31 cases, and 1 with no value). Over amorphous materials of all sorts, they were 1% high and 2% for 50 bond lengths, and 1% high and 13% for 53 coordination numbers. No formation energy or thermal conductivity was compared.", "properties": {"density": {"bar": "met", "least_change_taken_as_resolved": "12%"}, "Young's modulus": {"bar": "missed, with an error in a change of 21% (23% among films), against a bar of 11% and 64% for predicting no change", "least_change_taken_as_resolved": "26%"}, "refractive index": {"bar": "missed, with an error in a change of 4.1% among films, against a bar of 3.5% and 19% for predicting no change", "least_change_taken_as_resolved": "7%"}, "dielectric constant κ": {"bar": "missed, with an error in a change of 37% (45% among films), against a bar of 15% and 90% for predicting no change", "least_change_taken_as_resolved": "57%"}, "Tauc gap": {"bar": "missed, with an error in a change of 23%, against a bar of 9% and 39% for predicting no change", "least_change_taken_as_resolved": "26%"}, "mean bond length": {"bar": "missed, with an error in a change of 2.7% among films, against a bar of 2% and 22% for predicting no change", "least_change_taken_as_resolved": "4%"}, "mean coordination number": {"bar": "missed, with an error in a change of 13% (15% among films), against a bar of 10% and 69% for predicting no change", "least_change_taken_as_resolved": "17%"}}}, "atoms_in_the_cell": {"Hf": 11, "Nb": 2, "O": 70, "Si": 9, "Ta": 10}, "density_g_per_cm3": 6.711, "youngs_modulus_gpa": 114.015, "mean_coordination": 5.469, "mean_bond_length_angstrom": 1.942, "formation_energy_ev_per_atom": -3.213, "static_dielectric_constant": 13.458, "refractive_index": 1.954, "tauc_gap_ev": 4.932, "bulk_modulus_gpa": 82.436, "shear_modulus_gpa": 44.906, "electronic_dielectric_constant": 3.699, "hse06_gap_between_levels_at_gamma_ev": 4.524, "failures": [], "structure_from_the_learned_potential": {"cubic_cell_side_angstrom": 11.059, "positions_angstrom": {"Hf": [[7.218, 8.024, 7.729], [5.373, 4.088, 8.98], [9.945, 8.075, 9.723], [3.281, 1.192, 4.931], [3.205, 7.281, 5.43], [8.909, 10.597, 6.821], [9.922, 10.369, 3.002], [2.774, 4.073, 10.751], [8.674, 7.461, 4.72], [1.442, 1.475, 1.741], [8.673, 5.019, 9.82]], "Nb": [[9.562, 2.534, 1.428], [0.364, 6.495, 1.267]], "O": [[10.897, 1.303, 3.118], [2.927, 2.919, 1.371], [4.706, 0.1, 5.642], [3.714, 7.273, 7.306], [5.056, 10.01, 10.101], [2.164, 9.848, 9.085], [10.461, 5.581, 2.712], [10.836, 3.615, 4.66], [10.802, 10.031, 6.777], [6.009, 7.588, 9.222], [9.608, 1.732, 6.619], [7.001, 7.197, 3.345], [8.801, 3.711, 0.322], [9.108, 8.523, 2.969], [3.249, 8.86, 4.108], [8.714, 9.204, 8.386], [0.251, 3.118, 1.488], [3.251, 4.636, 8.658], [6.551, 2.276, 8.994], [6.287, 4.732, 4.171], [0.492, 8.195, 0.137], [0.711, 7.388, 8.689], [4.531, 5.157, 10.76], [0.495, 10.388, 1.708], [10.676, 10.157, 9.909], [7.085, 0.685, 6.886], [5.144, 4.563, 6.908], [6.922, 0.706, 0.058], [0.57, 9.709, 4.243], [6.723, 4.809, 10.262], [4.116, 2.536, 3.757], [7.489, 4.353, 7.987], [1.281, 1.223, 5.499], [10.536, 7.686, 5.418], [4.42, 0.94, 0.733], [7.517, 3.005, 5.948], [1.238, 7.675, 2.562], [0.267, 1.429, 8.74], [1.718, 0.734, 10.999], [10.12, 6.153, 10.867], [0.93, 3.634, 7.344], [3.366, 2.619, 6.363], [8.124, 8.99, 5.868], [5.892, 9.442, 7.257], [6.222, 1.195, 2.625], [2.555, 0.387, 3.116], [10.035, 1.323, 11.035], [4.781, 0.613, 8.2], [8.69, 6.739, 8.784], [8.862, 5.385, 4.814], [8.837, 0.74, 8.72], [9.415, 0.136, 4.762], [8.905, 3.378, 3.052], [7.306, 6.105, 1.016], [2.804, 9.43, 1.076], [7.256, 6.597, 6.258], [3.512, 7.808, 9.935], [4.828, 6.721, 4.602], [8.639, 8.447, 0.198], [1.019, 3.672, 9.923], [5.062, 5.814, 2.067], [9.666, 3.478, 8.717], [8.674, 0.654, 2.01], [5.648, 8.073, 0.645], [1.793, 5.557, 0.742], [1.803, 8.572, 6.393], [6.937, 9.822, 2.017], [5.898, 3.608, 1.31], [2.378, 5.465, 5.578], [4.259, 2.65, 9.926]], "Si": [[0.363, 8.991, 5.742], [5.756, 6.112, 3.47], [7.117, 0.291, 1.626], [5.034, 8.382, 10.234], [9.778, 4.535, 3.787], [10.196, 0.63, 9.61], [5.9, 5.193, 0.718], [5.593, 10.986, 6.986], [0.222, 3.042, 8.696]], "Ta": [[1.462, 9.943, 10.87], [5.288, 0.863, 10.067], [8.03, 2.406, 7.715], [4.803, 2.304, 2.031], [2.678, 4.198, 6.917], [2.375, 8.097, 8.409], [6.788, 4.743, 5.983], [10.676, 1.749, 5.016], [7.374, 8.006, 1.468], [2.053, 9.38, 2.838]]}}, "structure_relaxed_by_dft": {"cubic_cell_side_angstrom": 10.967, "positions_angstrom": {"Hf": [[7.168, 7.989, 7.705], [5.348, 4.112, 8.951], [9.842, 8.069, 9.752], [3.285, 1.262, 4.88], [2.655, 7.042, 4.845], [8.89, 10.539, 6.861], [9.884, 10.27, 2.925], [2.773, 4.099, 10.628], [8.563, 7.416, 4.723], [1.282, 1.459, 1.509], [8.658, 4.992, 9.807]], "Nb": [[9.403, 2.507, 1.469], [0.424, 6.47, 1.395]], "O": [[10.754, 1.288, 3.043], [2.819, 2.835, 1.28], [4.789, 0.232, 5.535], [3.042, 6.503, 6.927], [4.878, 9.852, 9.959], [2.155, 9.612, 8.766], [10.353, 5.649, 2.853], [10.633, 3.538, 4.644], [10.779, 9.961, 6.769], [5.803, 7.413, 9.001], [9.579, 1.658, 6.624], [6.828, 7.224, 3.447], [8.623, 3.37, 0.104], [8.996, 8.445, 2.958], [3.297, 8.989, 4.128], [8.63, 9.208, 8.441], [0.13, 3.219, 1.567], [3.269, 4.516, 8.632], [6.517, 2.275, 8.968], [6.124, 4.763, 4.215], [0.545, 8.085, 0.257], [0.583, 7.288, 8.641], [4.505, 5.201, 10.696], [0.559, 10.254, 1.64], [10.749, 10.066, 9.817], [7.093, 0.673, 6.964], [5.103, 4.554, 6.866], [6.854, 0.592, 0.01], [0.57, 9.661, 4.17], [6.702, 4.905, 10.226], [4.066, 2.605, 3.679], [7.442, 4.357, 7.98], [1.307, 1.178, 5.436], [10.468, 7.627, 5.357], [4.401, 0.821, 0.767], [7.529, 2.97, 5.956], [1.505, 7.489, 2.887], [0.427, 1.525, 8.672], [1.961, 0.552, 10.79], [10.043, 6.07, 10.936], [1.045, 3.788, 7.255], [3.377, 2.684, 6.263], [8.11, 8.929, 5.913], [5.82, 9.383, 7.204], [6.185, 1.261, 2.584], [2.501, 0.482, 2.978], [10.429, 1.276, 0.161], [4.705, 0.662, 8.113], [8.603, 6.741, 8.808], [8.711, 5.33, 4.871], [8.923, 0.845, 8.837], [9.342, 0.088, 4.724], [8.707, 3.504, 2.946], [7.315, 6.023, 1.194], [2.909, 9.207, 1.064], [7.164, 6.59, 6.242], [3.371, 7.636, 9.745], [4.513, 6.724, 4.556], [8.579, 8.456, 0.304], [0.966, 3.767, 9.889], [4.972, 5.846, 2.082], [9.661, 3.545, 8.557], [8.586, 0.586, 1.907], [5.636, 7.901, 0.526], [1.816, 5.516, 0.861], [1.821, 8.462, 6.222], [6.72, 9.724, 2.056], [5.833, 3.626, 1.311], [2.247, 5.085, 5.022], [4.291, 2.647, 9.978]], "Si": [[0.363, 8.962, 5.665], [5.573, 6.138, 3.529], [6.987, 0.261, 1.606], [4.905, 8.231, 10.073], [9.641, 4.526, 3.805], [10.352, 0.686, 9.615], [5.86, 5.214, 0.769], [5.562, 10.937, 6.926], [0.324, 3.146, 8.561]], "Ta": [[1.679, 9.712, 10.624], [5.207, 0.833, 9.985], [8.026, 2.414, 7.757], [4.7, 2.307, 1.96], [2.801, 4.374, 6.709], [2.252, 7.79, 8.154], [6.79, 4.707, 5.968], [10.588, 1.672, 4.986], [7.278, 7.942, 1.53], [2.157, 9.442, 2.8]]}}, "run_times": ["melt and quench on the learned potential PET-MAD-S 1.6 (with VASP's single points, to correct its pressure), 6 runs (98 to 102 atoms): 6,180 to 7,715 s each on 4 vCPUs (AMD EPYC).", "r²SCAN+rVV10 relaxation in VASP, 6 runs (98 to 102 atoms): 259 to 1,085 s each on 16 vCPUs (AMD EPYC, Intel Xeon).", "r²SCAN response to a field in VASP, 4 runs (98 to 102 atoms): 964 to 2,222 s each on 16 vCPUs (Intel Xeon).", "r²SCAN+rVV10 force constants in VASP, 4 runs (98 to 102 atoms): 602 to 815 s each on 16 vCPUs (AMD EPYC, Intel Xeon).", "r²SCAN+rVV10 elastic constants in VASP, with no result: 1,502 s on 16 vCPUs (AMD EPYC).", "HSE06 levels in VASP, 4 runs (98 to 102 atoms): 124 to 519 s each on 16 vCPUs (AMD EPYC, Intel Xeon).", "r²SCAN optical spectrum in VASP, 4 runs (98 to 102 atoms): 519 to 1,007 s each on 16 vCPUs (AMD EPYC, Intel Xeon).", "r²SCAN+rVV10 elastic constants in VASP, 5 runs (98 to 102 atoms): 941 to 2,187 s each on 16 vCPUs (AMD EPYC, Intel Xeon)."]}